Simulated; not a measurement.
{"formula": "Na5OsO6", "space_group": "C2/m", "property": "band gap and magnetic moments under pressure", "method": {"name": "r²SCAN, from cells of slightly less and more volume with the shape and atoms relaxed, at 0 K", "program": "dft", "known_error": "In our tests of r²SCAN on nine mostly stiff crystals without moments, the gap's dE/d ln V was on average 1.0 eV from the measured one and its dE/dP 7 meV per GPa, though a soft crystal's error per GPa can be many times that, and those tests say nothing of a magnet's slopes."}, "notes": ["The slopes leave out spin–orbit coupling, which can change them.", "The remaining notes are on the crystal's structure and ground state.", "The magnetic orders were compared without spin–orbit coupling, which is strong on Os, and can change which is lowest.", "r²SCAN can choose the wrong magnetic order, or give one to a crystal that really has none."], "caution": "Some of these results are doubtful; see the notes after them.", "structure": {"cell": {"a": 5.637, "b": 9.681, "c": 5.546, "beta": 110.55}, "sites": [["Na", "2a", 0, 0, 0], ["Na", "4g", 0, 0.3234, 0], ["Na", "4h", 0, 0.1676, 0.5], ["Os", "2d", 0, 0.5, 0.5], ["O", "4i", 0.2998, 0, 0.7033], ["O", "8j", 0.2116, 0.3595, 0.717]], "relaxed_in": "r²SCAN", "starting_structure": "a calculated one from the Materials Project"}, "values": {"gap_slope_with_pressure_meV_per_GPa": -4.7, "gap_slope_with_log_volume_eV": 0.31, "least_direct_gap_slope_with_log_volume_eV": 0.25, "log_moment_slope_with_log_volume": 0.19, "hydrostatic_bulk_modulus_GPa": 65.3}, "ground_state": {"method": "r²SCAN", "program": "dft", "energy_above_hull_meV_per_atom": 0, "band_gap_eV": 0.21, "band_gap_with_spin_orbit_eV": 0.2, "magnetic_order": "antiferromagnetic"}, "notes_on_the_results": {"notes": ["With 1% less and more volume (steps of 0.01 in ln V), and the shape and atoms relaxed, in the same magnetic order, the pressure changes by +0.67 and −0.64 GPa, which is a bulk modulus of 65.3 GPa. Each 1% of volume changes a by 0.35%, b by 0.32% and c by 0.37%, and the angles too.", "The r²SCAN gap changes by −3 meV when squeezed and by +3 meV when stretched, so dE/d ln V is 0.31 eV and dE/dP is −4.7 meV per GPa.", "The least direct gap changes by −3 meV when squeezed and by +3 meV when stretched, so its dE/d ln V is 0.25 eV and its dE/dP is −3.9 meV per GPa.", "The integral of the spin density's size, which is 0.09 μB per atom, changes by −0.19% when squeezed and by +0.19% when stretched, so d ln m/d ln V is 0.19.", "A slope of under 1 eV in the volume is within the method's error, so even its sign is unsure.", "The remaining notes are on the crystal's structure and ground state.", "Without a U, the gap in r²SCAN of a compound with moments on an open d shell can be several times too narrow."]}, "run_times": {"this_property": ["r²SCAN relaxation in a fixed cell, 7 runs (24 atoms, 144 k-points, spin-polarised): from 16 s (1 step) to 3.0 min (5 steps) on 16 vCPUs (AMD EPYC), summing to 5.9 min.", "r²SCAN single point with band energies, 3 runs (24 atoms, 144 k-points, bands at 167 k-points, spin-polarised): 30 to 37 s each on 16 vCPUs (AMD EPYC), summing to 1.7 min.", "Together these used 2.0 vCPU-hours."]}}